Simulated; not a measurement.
{"formula": "Ru2AgZn9", "space_group": "P4/mmm", "property": "electric field gradients and quadrupole couplings", "method": {"name": "r²SCAN", "program": "dft", "known_error": "In our tests on 74 crystals, 83 quadrupole couplings of various elements lay typically 10% from the measured ones, and within 25% four times in five, though small ones can be far off."}, "notes": ["The gradients are for atoms at rest. Vzz is the tensor's principal value of largest size. A coupling is the size of eQVzz/h, for the isotope's tabulated quadrupole moment Q (Stone, IAEA, INDC(NDS)-0833, 2021). A site's number counts its element's sites in the structure's order."], "caution": "Some of these results are doubtful; see the notes after them.", "structure": {"cell": {"a": 3.785, "c": 11.627}, "sites": [["Ru", "2g", 0, 0, 0.3458], ["Ag", "1a", 0, 0, 0], ["Zn", "1c", 0.5, 0.5, 0], ["Zn", "2e", 0, 0.5, 0.5], ["Zn", "2h", 0.5, 0.5, 0.3344], ["Zn", "4i", 0, 0.5, 0.178]], "relaxed_in": "r²SCAN", "starting_structure": "a calculated one from the Alexandria database"}, "values": {"sites": {"Ru": {"Vzz_1e21_V_per_m2": -0.29, "asymmetry": 0.0, "isotope": "101Ru", "quadrupole_coupling_size_MHz": 3.19, "highest_NQR_line_MHz": 0.956}, "Ag": {"Vzz_1e21_V_per_m2": 0.95, "asymmetry": 0.0}, "Zn1": {"Vzz_1e21_V_per_m2": -2.02, "asymmetry": 0.0, "Vzz_axis": "along c", "isotope": "67Zn", "quadrupole_coupling_size_MHz": 5.95, "highest_NQR_line_MHz": 1.79}, "Zn2": {"Vzz_1e21_V_per_m2": 7.88, "asymmetry": 0.27, "Vzz_axis": "at right angles to c", "isotope": "67Zn", "quadrupole_coupling_size_MHz": 23.2, "highest_NQR_line_MHz": 6.87}, "Zn3": {"Vzz_1e21_V_per_m2": 6.17, "asymmetry": 0.0, "Vzz_axis": "along c", "isotope": "67Zn", "quadrupole_coupling_size_MHz": 18.2, "highest_NQR_line_MHz": 5.46}, "Zn4": {"Vzz_1e21_V_per_m2": 2.49, "asymmetry": 0.31, "Vzz_axis": "at right angles to c", "isotope": "67Zn", "quadrupole_coupling_size_MHz": 7.35, "highest_NQR_line_MHz": 2.16}}}, "ground_state": {"method": "r²SCAN", "program": "dft", "energy_above_hull_meV_per_atom": 41, "magnetic_order": "none"}, "notes_on_the_results": {"notes": ["At Ru and Ag, a coarser mesh of k-points may change the gradient by up to a quarter, or by 0.04 × 10²¹ V/m² where it is small."]}, "run_times": {"this_property": ["r²SCAN single point with electric field gradients (12 atoms, 1,152 k-points): 14 s on 16 vCPUs (AMD EPYC).", "r²SCAN single point with electric field gradients (12 atoms, 486 k-points): 25 s on 4 vCPUs (AMD EPYC).", "Together these used 5.4 vCPU-minutes."]}}